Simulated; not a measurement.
{"formula": "MgSi16O32", "space_group": "P2/m", "property": "band gap", "method": {"name": "HSE06, without phonons or spin–orbit coupling, but for the values that name the coupling", "program": "dft", "known_error": "In our tests on 150 semiconductors to which it gave 1 to 4 eV, HSE06 missed the measured gap by 0.3 eV on average, and was up to about 1 eV too narrow in ionic ones."}, "notes": ["Coordinates of k are in the reciprocal axes of the conventional cell."], "structure": {"cell": {"a": 9.867, "b": 8.345, "c": 10.042, "beta": 90.14}, "sites": [["Mg", "1a", 0, 0, 0], ["Si", "4o", 0.1383, 0.1877, 0.6545], ["Si", "4o", 0.1558, 0.3127, 0.3689], ["Si", "4o", 0.3451, 0.3128, 0.8671], ["Si", "4o", 0.3637, 0.1878, 0.1556], ["O", "2m", 0.1714, 0, 0.6365], ["O", "2m", 0.3323, 0, 0.1365], ["O", "2n", 0.1258, 0.5, 0.344], ["O", "2n", 0.3748, 0.5, 0.8424], ["O", "4o", 0.0233, 0.2104, 0.3274], ["O", "4o", 0.1899, 0.284, 0.5245], ["O", "4o", 0.2144, 0.2575, 0.7835], ["O", "4o", 0.2833, 0.2561, 0.282], ["O", "4o", 0.3166, 0.284, 0.0237], ["O", "4o", 0.4755, 0.2105, 0.8202]], "relaxed_in": "r²SCAN", "starting_structure": "a calculated one from the Materials Project"}, "values": {"band_gap_eV": 3.25, "gap_type": "indirect", "valence_top_at": "zone-boundary point k = (0.5, 0.5, −0.5)", "conduction_bottom_at": "zone-boundary point k = (0, 0, 0.5)", "least_direct_gap_eV": 3.3, "least_direct_gap_at": "zone-boundary point k = (0, 0, 0.5)", "band_gap_with_spin_orbit_eV": 3.25}, "ground_state": {"method": "r²SCAN", "program": "dft", "energy_above_hull_meV_per_atom": 87, "band_gap_eV": 2.82, "magnetic_order": "none"}, "notes_on_the_results": {"notes": ["Spin–orbit coupling doesn't change the gap in r²SCAN on this structure, and so is taken not to change HSE06's."]}, "run_times": {"this_property": ["HSE06 single point with band energies (49 atoms, 12 k-points, bands at 7 k-points): 61 s on 32 vCPUs (Intel Xeon).", "r²SCAN+SOC single point with band energies (49 atoms, 18 k-points, with a search for the band edges over many further k-points): 48 s on 16 vCPUs (AMD EPYC).", "Together these used 45 vCPU-minutes.", "Of these, the runs added for a study of the band edges with spin–orbit coupling (methods run: r²SCAN+SOC) used 13 vCPU-minutes.", "A calculation may also rest on runs that weren't added for it."]}}